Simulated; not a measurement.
{"formula": "Cu3ZnF7", "space_group": "R3m", "property": "orbital make-up of the electronic states", "method": {"name": "r²SCAN+U (U = 3 eV on Cu), with Löwdin's projections of the states", "program": "our DFT code", "known_error": "In our tests on eleven compounds of Cr to Ni, VASP's U, which acts on other orbitals than our DFT code's, gave the d states 1 to 9 points more of the valence edge, in one made the lowest empty state another band's, and moved the d states' centre up by up to 0.4 eV and the anion's p down by up to 0.6 in the five where those were compared, while another choice of orbitals often changes a share by 10 to 60% of itself."}, "notes": ["Our DFT code projects the states on free atoms' orbitals, made orthogonal by Löwdin's method, and our own script averages over energy, so counts and shares are approximate.", "A shell's centre is the mean energy of the middle 80% of its filled states, over all its element's atoms, and its marks are the means around their 10% and 90% points. Its count includes its share of the bonds, so a formally empty shell has one too.", "What a shell has below the lowest energy that is counted, as in the 2s bands of N, O and F, is left out, so its count can be short.", "In our tests against measurement (in arXiv:1505.05245 and arXiv:2007.11150), r²SCAN put the d states of Zn and Cd 1.6 to 3.2 eV too high.", "Energies are from the Fermi level, and states are counted down to −12 eV, or −17 for Zn 3d. A shell may have gaps between its marks, so its centre is a mean and needn't be a level. Weight in a distant band can pull a mark far out, and the centre too.", "The U lowers the filled states of the shell that it acts on and raises the empty ones, so these figures depend on its size.", "Densities of states are of both spins, and are converged to about 5%, except beside narrow peaks and in dips. Those at the Fermi level are averaged over about 0.1 eV, so beside a steep edge they take in its tail.", "The rest of the states lies in shells that aren't named, such as most elements' outer s, or in no orbital, as between the atoms. Most metals' empty p shells aren't projected on, so their neighbours' counts and shares take in part of that weight.", "The remaining notes are on the crystal's structure and ground state.", "r²SCAN+U can choose the wrong magnetic order, or give one to a crystal that really has none."], "caution": "The crystal's structure or ground state is in some doubt; see the notes after the results.", "values": {"filled_shells": {"Cu 3d": {"electrons_per_atom": 9.4, "centre_eV": -3.65, "lower_mark_eV": -6.3, "upper_mark_eV": -2.2}, "Zn 3d": {"electrons_per_atom": 9.9, "centre_eV": -6.21, "lower_mark_eV": -7.9, "upper_mark_eV": -4.2}, "F 2p": {"electrons_per_atom": 5.7, "centre_eV": -5.7, "lower_mark_eV": -7.9, "upper_mark_eV": -3.2}}, "states_at_the_fermi_level_per_eV_per_atom": 0.34, "mean_states_per_eV_per_atom_in_ranges_from_the_fermi_level": {"−1.5 to 0 eV": 0.061, "−0.3 to 0 eV": 0.3, "0 to 0.3 eV": 0.59, "0 to 1.5 eV": 0.12}, "shares_at_the_fermi_level_percent": {"Cu 3d": 84, "F 2p": 12, "the rest": 3}, "states_at_the_fermi_level_per_eV_per_atom_of_its_element": {"Cu 3d": 1.05, "Zn 3d": 0.007, "F 2p": 0.066}}, "structure": {"cell": {"a": 8.625, "c": 7.128}, "sites": [["Cu", "9b", 0.124, 0.876, 0], ["Zn", "3a", 0, 0, 0.5758], ["F", "3a", 0, 0, 0.8598], ["F", "9b", 0.2105, 0.7895, 0.1972], ["F", "9b", 0.2025, 0.7975, 0.7752]], "relaxed_in": "r²SCAN+U (U = 3 eV on Cu)", "starting_structure": "a calculated one from the Alexandria database"}, "ground_state": {"method": "r²SCAN+U", "program": "our DFT code", "energy_above_hull_meV_per_atom": 172, "magnetic_order": "ferromagnetic", "kind_of_order_is_decided_in_this_method": false}, "notes_on_the_results": {"notes": ["Within 1.5 eV of the Fermi level the density of states, per eV and atom and averaged over about 0.1 eV, is highest (0.71) at +0.15 eV. It stays above half of that from +0.03 to +0.28 eV. Unaveraged, it is under 0.002, as in a gap or a very light band, from about −1.83 to −0.32 eV.", "The remaining notes are on the crystal's structure and ground state.", "The lowest calculated mixture of competing phases rests on the fitted energy of Cu, with which that metal's compounds are usually off by 0.1 eV for each of its atoms, and seldom by over 0.3. Alloys and other metal-rich compounds of Cu are left out in r²SCAN+U, and one of them might lower the mixture.", "The magnetic order is undecided, since the lowest states are too close to rank with confidence.", "The electrons with a U may settle in several states, and this is the lowest that a search found in this cell.", "The ground state's Fermi level lies about 0.3 eV above a gap of about 1.5 eV, with 1 electron between them for every 11 atoms.", "The crystal comes out as a metal with its U, which suits insulators: a U favours moments, and an order of charges or orbitals that would open a gap can be missed."]}, "run_times": {"this_property": ["Our DFT code, r²SCAN+U single point with density of states (11 atoms, 7×7×7 k-mesh, 13×13×13 k-mesh for the density of states, spin-polarised): 55 s on 16 vCPUs (AMD EPYC)."]}}